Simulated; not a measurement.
{"formula": "Sn0.929Zr0.071O2", "space_group": "P4_2/mnm", "property": "random alloy", "of": {"alloy": "Sn1-xZrxO2", "x": 0.071}, "method": {"name": "r²SCAN on a special quasirandom cell of 126 atoms, at 0 K and without the entropy of mixing; the gap is HSE06's without spin–orbit coupling, self-consistent on one k-point, plus what a dense mesh adds in the end members, and with degenerate band edges averaged", "program": "The DFT code, and icet 4.0 for the arrangement", "known_error": "In our tests on 31 oxides and halides of Zn, Cd, Ga, In, Ge, Sn or Sb, HSE06's gap was nearly always narrower than the measured one, by 0.55 eV on average."}, "notes": ["In our tests two codes' mixing energies differed by up to 1.3 meV per atom, which here would be 0.06 eV in the interaction parameter.", "The cell holds only 3 Zr atoms, so it is a rough stand-in for a random alloy, above all for the bowing.", "The distances are means over each shared site's 6 nearest atoms."], "structure": {"cell": {"a": 4.769, "c": 3.206}, "sites": [[{"Sn": 0.929, "Zr": 0.071}, "2a", 0, 0, 0], ["O", "4f", 0.3058, 0.3058, 0]], "relaxed_in": "r²SCAN", "starting_structure": "one between the relaxed SnO2 and ZrO2, both begun in the structure of SnO2, which is a measured one from the Crystallography Open Database"}, "values": {"band_gap_eV": 3.08, "band_gap_with_spin_orbit_eV": 3.09, "gap_type": "direct", "valence_top_at": "Γ", "conduction_bottom_at": "Γ", "bowing_at_this_x_eV": -0.98, "end_members_gaps_in_this_structure_eV": {"SnO2": 2.84, "ZrO2": 5.21}, "mixing_energy_meV_per_atom": 5.6, "interaction_parameter_eV_per_shared_site": 0.253, "formation_energy_eV_per_atom": -1.993, "density_g_per_cm3": 6.78, "volume_Å3_per_atom": 12.15, "volume_above_vegards_law_percent": 0.1, "mean_nearest_neighbour_distances_Å": {"Sn–O": 2.07, "Zr–O": 2.1}}, "ground_state": {"method": "r²SCAN", "program": "dft", "energy_above_hull_meV_per_atom": 10}, "notes_on_the_results": {"notes": ["Among measured and predicted phases the hull is of SnO2 (P4_2/mnm) and ZrO2 (P2_1/c), and lies 4 meV per atom below the end members in this structure, from which the mixing energy is taken.", "The structure is the supercell's average, in SnO2's symmetry, and the atoms lie up to 0.04 Å from its sites. A learned potential took the relaxation's first steps, and DFT finished it.", "The formation energy is relative to grey Sn, ω-Zr (lower in r²SCAN than its usual form) and O₂ molecules."]}, "run_times": {"this_property": ["r²SCAN single point, 4 runs (6 atoms): from 4 s (72 k-points) to 11 s (168 k-points) on 4 vCPUs, summing to 29 s.", "r²SCAN relaxation (6 atoms, 175 k-points, 5 steps): 5 s on 4 vCPUs (Intel Xeon).", "r²SCAN single point with band energies, 2 runs (6 atoms, 175 k-points): 4 s (bands at 3 k-points) and 9 s (bands at 93 k-points) on 4 vCPUs (Intel Xeon).", "r²SCAN+SOC single point with band energies (6 atoms, 72 k-points, bands at 9 k-points): 6 s on 4 vCPUs (Intel Xeon).", "The learned potential PET-MAD, first guess at the structure, which DFT may not use (6 atoms): 10 s on 4 vCPUs (AMD EPYC).", "r²SCAN single point, 4 runs (6 atoms): from 4 s (175 k-points, spin-polarised) to 5 s (504 k-points) on 4 vCPUs (Intel Xeon), summing to 17 s.", "r²SCAN relaxation, 3 runs (6 atoms): from 4 s (72 k-points, 2 steps) to 6 s (54 k-points, 7 steps) on 4 vCPUs (Intel Xeon), summing to 15 s.", "r²SCAN relaxation (126 atoms, 2×2×2 k-mesh, 4 steps): 66 s on 16 vCPUs (AMD EPYC).", "r²SCAN single point with band energies, 4 runs (6 atoms): from 3 s (175 k-points, bands at 24 k-points) to 4 s (175 k-points, bands at 93 k-points) on 4 vCPUs (Intel Xeon), summing to 13 s.", "r²SCAN single point with band energies (126 atoms, 1 k-point, bands at 1 k-point): 12 s on 16 vCPUs (Intel Xeon).", "The learned potential PET-MAD, relaxations of the shaken end members, with the choice of their supercell (126 atoms): 34 s on 4 vCPUs (Intel Xeon).", "HSE06 single point with band energies, 4 runs (6 atoms, bands at 4 k-points): from 5 s (175 k-points) to 10 s (21 k-points) on 16 vCPUs, summing to 31 s.", "icet and the learned potential PET-MAD, search for a special quasirandom structure, and its relaxation to start DFT from (126 atoms): 30 s on 4 vCPUs (Intel Xeon).", "r²SCAN+SOC single point with band energies, 2 runs (6 atoms, 21 k-points, bands at 4 k-points): 5 s each on 4 vCPUs (Intel Xeon).", "HSE06 single point with unfolded bands (126 atoms, 1 k-point, bands at 1 k-point): 11 min on 16 vCPUs (AMD EPYC).", "Together these used 3.5 vCPU-hours.", "Of these, the runs added for a random alloy's supercell (methods run: r²SCAN, a learned potential, HSE06, r²SCAN+SOC) used 3.5 vCPU-hours.", "A calculation may also rest on runs that weren't added for it.", "Its runs, timed or not, include those on its pure end members."]}}